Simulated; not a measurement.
{"formula": "HfTiRh", "space_group": "P4/nmm", "property": "relaxed structure and formation energy", "method": {"name": "r²SCAN", "program": "dft", "known_error": "On alloys and other crystals with few anions or none in our tests, it missed measured formation enthalpies by 0.05 eV per atom and volumes by 1.5% on average. Its competing phases and elements may have used any of our builds. Put on one zero, their energies agreed within 0.13 meV per atom in nine of ten, but about one magnetic run in fifty ended in another state."}, "notes": ["A learned potential took the relaxation's first steps, and DFT finished it. No distortion of lower symmetry was looked for, except any that an order of spins or orbitals brings, so the crystal may be unstable against one.", "The values with spin–orbit coupling rest on a further run, with no atom moved. All the others leave it out.", "The hull is built from a list of measured and predicted phases of these elements, in the same method. Most of those were relaxed by a learned potential and then loosely by DFT, which in a few left the potential's cell as it was.", "In our tests the cohesive energies of 22 transition metals missed by 0.4 eV per atom on average, and a compound carries its elements' errors in proportion.", "The states at the Fermi level are averaged over about 0.1 eV.", "The formation energy is relative to hcp Hf, ω-Ti (lower in r²SCAN than its usual form) and fcc Rh.", "Our list of phases has no other structure of this formula, so none was compared."], "structure": {"origin_choice": 2, "cell": {"a": 3.135, "c": 10.316}, "sites": [["Hf", "2c", 0.25, 0.25, 0.101], ["Ti", "2c", 0.25, 0.25, 0.4174], ["Rh", "2c", 0.25, 0.25, 0.7291]], "relaxed_in": "r²SCAN", "before_relaxation": {"source": "a calculated one from the Open Quantum Materials Database", "space_group": "P4/nmm", "origin_choice": 2, "cell": {"a": 3.149, "c": 10.275}, "sites": [["Hf", "2c", 0.25, 0.25, 0.1009], ["Ti", "2c", 0.25, 0.25, 0.4184], ["Rh", "2c", 0.25, 0.25, 0.7286]]}}, "values": {"formation_energy_eV_per_atom": -0.631, "energy_above_hull_meV_per_atom": 22, "cohesive_energy_eV_per_atom": 6.13, "band_gap_eV": 0.0, "states_at_fermi_level_per_eV_per_atom": 0.54, "unenhanced_sommerfeld_coefficient_mJ_per_K2_per_mol_of_atoms": 1.27, "density_g_per_cm3": 10.78, "volume_Å3_per_atom": 16.9, "magnetic_order": "none", "formation_energy_with_spin_orbit_eV_per_atom": -0.634, "band_gap_with_spin_orbit_eV": 0.0, "states_at_fermi_level_with_spin_orbit_per_eV_per_atom": 0.54, "dimensions_of_bonding": 3, "is_polar": false, "nearest_neighbours_Å": {"Ti–Rh": 2.68, "Hf–Rh": 2.83}, "neighbours": {"Hf": "4 Rh at 2.83 Å, 8 Hf (4 at 3.04 and 4 at 3.14 Å) and 1 Ti at 3.26 Å", "Ti": "5 Rh (4 at 2.68 and 1 at 3.21 Å), 8 Ti (4 at 2.80 and 4 at 3.14 Å) and 1 Hf at 3.26 Å", "Rh": "5 Ti (4 at 2.68 and 1 at 3.21 Å), 4 Hf at 2.83 Å and 4 Rh at 3.14 Å"}, "lowest_mixture_of_other_formulas": [{"formula": "Ti2Rh", "space_group": "I4/mmm", "share_of_atoms": 0.5, "formation_energy_eV_per_atom": -0.667, "structure_is_from": "the Materials Project"}, {"formula": "Hf2Rh", "space_group": "I4/mmm", "share_of_atoms": 0.5, "formation_energy_eV_per_atom": -0.641, "structure_is_by_analogy": true}], "energy_above_that_mixture_meV_per_atom": 22}, "notes_on_the_results": {"notes": ["No lower state came from starting with parallel or opposed spins."]}, "run_times": {"relaxation_and_ground_state": ["The learned potential PET-MAD, first guess at the structure, which DFT may not use (6 atoms): 14 s on 4 vCPUs (AMD EPYC).", "r²SCAN single point, 11 runs: from 7 s (6 atoms, 324 k-points, light settings) to 31 s (12 atoms, 192 k-points, spin-polarised, light settings) on 4 vCPUs (AMD EPYC), summing to 2.6 min.", "r²SCAN single point (12 atoms, 192 k-points, spin-polarised, light settings): 13 s on 16 vCPUs (AMD EPYC).", "r²SCAN relaxation (6 atoms, 392 k-points, 7 steps): 31 s on 4 vCPUs (AMD EPYC).", "r²SCAN relaxation (6 atoms, 864 k-points, 5 steps): 9 s on 16 vCPUs (AMD EPYC).", "r²SCAN single point with band energies (6 atoms, 486 k-points, bands at 207 k-points): 18 s on 4 vCPUs (AMD EPYC).", "r²SCAN single point with density of states (6 atoms, 243 k-points, 1,944-point k-mesh for the density of states): 13 s on 4 vCPUs (AMD EPYC).", "r²SCAN+SOC single point with density of states (6 atoms, 243 k-points, 1,944-point k-mesh for the density of states): 16 s on 16 vCPUs (AMD EPYC).", "Together these used 26 vCPU-minutes."]}}